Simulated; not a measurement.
{"formula": "Dy2Be2GeO7", "space_group": "P-42_1m", "property": "surface energy and band edges", "of": {"face": "(1 0 1)", "termination": "BeO (out of BeO2), with O (out of BeO2) at 0.46 Å and DyO at 0.69 Å beneath it as cut"}, "method": {"name": "r²SCAN on a slab, with HSE06 for the band edges that are marked so", "program": "our DFT code", "known_error": "In our tests on ten faces, ionisation energies were on average 0.4 eV off in HSE06 and 0.8 in r²SCAN, and up to 1.1 and 1.7 too low (MgO), and seven faces' affinities 0.3 and 0.4 eV off on average, and up to 0.9 and 1.2; the surface energy is untested."}, "notes": ["The band edges are the crystal's own, and leave out the face's states in the gap.", "The cut isn't flat, but goes round some atoms.", "The cut breaks 9.2 Dy–O (2.34 to 2.57 Å), 6.2 Be–O (1.56 to 1.58 Å) and 3.1 Ge–O (1.74 Å) bonds per nm², for the two new faces together.", "The band edges leave out the 4f levels of Dy, which may really lie in the gap and set the ionisation energy or the affinity.", "The slab is bare and stoichiometric. A learned potential (PET-OMat) chose its cut and starting positions, from which r²SCAN relaxed it, with its middle held. A reconstruction may have been missed.", "The remaining notes are on the crystal's structure and ground state.", "Dy is calculated as trivalent, with its 4f electrons held in the core, so their moment and levels are left out. Its PAW file is pslibrary's, regenerated with an added f projector that was set by agreement with VASP.", "The gap in r²SCAN is usually too narrow, but the 4f levels that are left out, above all Pr's and Tb's, can really lie inside a wide gap, and make the real one narrower still."], "caution": "Some of these results are doubtful; see the notes after them.", "structure": {"cell": {"a": 7.382, "c": 4.777}, "sites": [["Dy", "4e", 0.1582, 0.6582, 0.4945], ["Be", "4e", 0.3648, 0.8648, 0.0479], ["Ge", "2a", 0, 0, 0], ["O", "2c", 0, 0.5, 0.8145], ["O", "4e", 0.3578, 0.8578, 0.7177], ["O", "8f", 0.0811, 0.1712, 0.7832]], "relaxed_in": "r²SCAN", "starting_structure": "a measured one from the Crystallography Open Database", "slab": {"atoms": 120, "thickness_A": 20.1, "surface_cell": {"a": 7.38, "b": 8.79, "gamma": 90.0}}}, "values": {"surface_energy_J_per_m2": 1.81, "ionisation_energy_eV": 7.49, "electron_affinity_eV": 2.2, "ionisation_energy_hse06_eV": 8.25, "electron_affinity_hse06_eV": 1.9, "gap_at_face_eV": 3.95, "filled_surface_states_above_valence_top_eV": 1.08, "empty_surface_states_below_conduction_bottom_eV": 0.26, "tensile_surface_stress_averaged_over_directions_N_per_m": -0.9, "outer_atoms_move_out_from_slab_middle_A": {"O": 0.05, "Be": -0.15}}, "ground_state": {"method": "r²SCAN", "program": "our DFT code", "energy_above_hull_meV_per_atom": 0, "magnetic_order_without_4f_moments": "none"}, "notes_on_the_results": {"notes": ["The face's states suggest that broken Ge–O bonds are left dangling, and a face that rebonds can have a far lower energy and other band edges.", "Another cut of this face gives 1.7 J/m²."]}, "run_times": {"this_property": ["The learned potential PET-OMat, first guess at the structure, which DFT may not use (24 atoms): 10 s on 4 vCPUs (AMD EPYC).", "The learned potential PET-OMat, screening and relaxations of candidate slabs, 4 runs (at most 128 atoms): from 2.2 min (1 face) to 10 min (12 faces) on 16 vCPUs (AMD EPYC), summing to 20 min.", "Our DFT code, r²SCAN relaxation in a fixed cell, 8 runs (cell with vacuum): from 25 s (48 atoms, 12 k-points, 5 steps) to 2.1 min (96 atoms, 6 k-points, 8 steps) on 16 vCPUs (AMD EPYC), summing to 8.1 min.", "Our DFT code, r²SCAN single point, 14 runs: from 11 s (72 atoms, 4 k-points, cell with vacuum) to 3.6 min (72 atoms, 72 k-points, cell with vacuum) on 16 vCPUs (AMD EPYC), summing to 11 min.", "Our DFT code, r²SCAN single point, 5 runs: from 21 s (24 atoms, 50 k-points) to 33 s (48 atoms, 6 k-points, cell with vacuum) on 4 vCPUs (AMD EPYC), summing to 2.0 min.", "Our DFT code, r²SCAN single point with band energies, 4 runs (cell with vacuum): from 60 s (72 atoms, 15 k-points, bands at 22 k-points) to 2.6 min (144 atoms, 6 k-points, bands at 14 k-points) on 16 vCPUs (AMD EPYC), summing to 7.6 min.", "Our DFT code, r²SCAN single point with band energies, 2 runs (24 atoms, bands at 1 k-point): 14 s (36 k-points) and 14 s (45 k-points) on 4 vCPUs (AMD EPYC).", "Our DFT code, HSE06 single point with band energies (24 atoms, 36 k-points, bands at 2 k-points): 82 s on 16 vCPUs (AMD EPYC).", "Our DFT code, HSE06 single point, 3 runs (cell with vacuum): from 5.2 min (48 atoms, 6 k-points) to 88 min (72 atoms, 4 k-points) on 16 vCPUs (AMD EPYC), summing to 3.0 h.", "Our DFT code, HSE06 single point (96 atoms, 2 k-points, cell with vacuum): 11 min on 32 vCPUs (AMD EPYC).", "Together these used 67 vCPU-hours.", "These runs were for 5 cuts of its faces together."]}}